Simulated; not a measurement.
{"formula": "AgAl5Te8", "space_group": "P-42m", "property": "electric field gradients and quadrupole couplings", "method": {"name": "r²SCAN+rVV10", "program": "dft", "known_error": "In our tests on 74 crystals, 83 quadrupole couplings of various elements lay typically 10% from the measured ones, and within 25% four times in five, though small ones can be far off."}, "notes": ["The gradients are for atoms at rest. Vzz is the tensor's principal value of largest size. A coupling is the size of eQVzz/h, for the isotope's tabulated quadrupole moment Q (Stone, IAEA, INDC(NDS)-0833, 2021). A site's number counts its element's sites in the structure's order.", "Spin–orbit coupling is left out, which can move the gradients at and beside Te. In our tests it moved some heavy elements' by next to nothing, and Bi's in Bi₂Se₃ by over half.", "The remaining notes are on the crystal's structure and ground state.", "r²SCAN+rVV10 puts Cu's and Ag's filled d levels too high, so such a compound's gap is typically 0.6 to 1.1 eV too narrow, and can close."], "caution": "The crystal's structure or ground state is in some doubt; see the notes after the results.", "structure": {"cell": {"a": 5.94, "c": 12.338}, "sites": [["Ag", "1a", 0, 0, 0], ["Al", "1b", 0.5, 0.5, 0.5], ["Al", "4m", 0, 0.5, 0.2516], ["Te", "4n", 0.2329, 0.2329, 0.3871], ["Te", "4n", 0.2696, 0.2696, 0.8716]], "relaxed_in": "r²SCAN+rVV10", "starting_structure": "a calculated one, made by putting other elements into a structure from the Materials Project or the Crystallography Open Database and relaxing it with the learned potential PET-OMat"}, "values": {"sites": {"Ag": {"Vzz_1e21_V_per_m2": -2.4, "asymmetry": 0.0}, "Al1": {"Vzz_1e21_V_per_m2": 0.016, "asymmetry": 0.0, "Vzz_axis": "along c", "isotope": "27Al", "quadrupole_coupling_size_MHz": 0.058, "highest_NQR_line_MHz": 0.017}, "Al2": {"Vzz_1e21_V_per_m2": -1.49, "asymmetry": 0.62, "Vzz_axis": "at right angles to c", "isotope": "27Al", "quadrupole_coupling_size_MHz": 5.28, "highest_NQR_line_MHz": 1.49}, "Te1": {"Vzz_1e21_V_per_m2": -25.5, "asymmetry": 0.23}, "Te2": {"Vzz_1e21_V_per_m2": -32.0, "asymmetry": 0.58}}}, "ground_state": {"method": "r²SCAN+rVV10", "program": "dft", "energy_above_hull_meV_per_atom": 8, "magnetic_order": "none"}, "notes_on_the_results": {"notes": ["By Löwdin's projections, Al1's p orbital along the axis of Vzz holds 0.61 electrons, and the two across it 0.61 each on average; Al2's p orbital along the axis of Vzz holds 0.64 electrons, and the two across it 0.59 each on average. These counts move charge from anions to cations, so they compare only between sites with like neighbours, and to about 0.03 electron. In our tests an imbalance of under 0.2 electron followed the gradient poorly.", "The remaining notes are on the crystal's structure and ground state.", "Another structure of this formula, one built by analogy with a form of AgIn₅Te₈, in space group C2, lies 6 meV per atom below the crystal."]}, "run_times": {"this_property": ["r²SCAN+rVV10 single point with electric field gradients (14 atoms, 100 k-points): 23 s on 4 vCPUs (AMD EPYC).", "r²SCAN+rVV10 single point (14 atoms, 100 k-points): 35 s on 4 vCPUs (AMD EPYC).", "Together these used 3.9 vCPU-minutes."]}}